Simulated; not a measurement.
{"series": "WOCl*, on the clean faces of conductors", "what_changes": "the face", "about": "These values are gathered from the members' own records, and the series may have further members that aren't given here. A pair of members is compared in the methods that have both. The methods disagree on it if two put it in opposite orders, each by more than any stated margin, and it's otherwise too close to tell if one is within that margin. Signs are counted likewise. A percentage is null where the mean size is within the margin. Agreement between methods doesn't show that they're right.", "quantities": [{"quantity": "the energy of WOCl(g) → WOCl*, in eV", "methods_and_checks": ["Plane-wave PAW DFT. rev-vdW-DF2 made the structures and vibrations, from starts that learned potentials proposed, and r²SCAN+rVV10, optB88-vdW and RPBE are single points on those structures. optB88-vdW is close kin to rev-vdW-DF2, so their agreement shows little, and RPBE has no dispersion, so it binds large fragments too weakly. A star marks what is adsorbed. Each fragment is alone in its cell on a clean face, where a film that grows is crowded and rough. Energies are electronic, with no zero-point energy unless they say so. Against 9 binding energies of H, O and small molecules on Ru, Rh and Ir, derived from measurements, the mean absolute error was 0.33 eV (29% of the mean size) in rev-vdW-DF2, 0.49 (43%) in r²SCAN+rVV10, 0.33 (29%) in optB88-vdW and 0.29 (25%) in RPBE. In rev-vdW-DF2, all of them were too strong. RPBE's error is mostly that of NH₃ and two alkanes, which it binds too weakly or not at all. In rev-vdW-DF2, 7 differences between them of over 0.2 eV (0.61 on average) were 25% off, and 100% had the right sign. So rev-vdW-DF2 missed our pass mark (0.2 eV and 25%, with differences under 50% off and 85% right in sign). Trends between faces are barely tested. No measured case had a halogen, a precursor or a large ligand, or was on Mo or a compound. In all 26 whole reactions that were checked against tabulated enthalpies (of metal halides, carbonyls and RuO₄), all four methods put the way from the gaseous precursor to the film too far uphill, by a mean 1.6 to 1.9 eV a molecule (47% to 57% of the mean size). Their spread doesn't show this error, and how it's shared among the steps is unknown."], "members": [{"member": "W(110)", "rev-vdW-DF2": -6.66, "r²SCAN+rVV10": -6.76, "optB88-vdW": -6.56, "RPBE": -5.34}, {"member": "tetragonal WSi₂(112)", "rev-vdW-DF2": -6.11, "r²SCAN+rVV10": -6.28, "optB88-vdW": -5.98, "RPBE": -4.98}], "agreement": {"margin": 0.05, "all methods but RPBE": {"on_each_member's_sign": {"agree": 2, "disagree": 0}, "on_each_pair's_order": {"agree": 1, "disagree": 0}}, "all methods": {"on_each_member's_sign": {"agree": 2, "disagree": 0}, "on_each_pair's_order": {"agree": 1, "disagree": 0}}, "r²SCAN+rVV10 against rev-vdW-DF2": {"on_each_member's_sign": {"agree": 2, "disagree": 0}, "on_each_pair's_order": {"agree": 1, "disagree": 0}, "mean_difference": -0.135, "mean_absolute_difference_as_percent_of_the_mean_size": 2.1, "mean_absolute_difference_in_changes_between_members_as_percent_of_their_mean_size": 12.7}, "optB88-vdW against rev-vdW-DF2": {"on_each_member's_sign": {"agree": 2, "disagree": 0}, "on_each_pair's_order": {"agree": 1, "disagree": 0}, "mean_difference": 0.115, "mean_absolute_difference_as_percent_of_the_mean_size": 1.8, "mean_absolute_difference_in_changes_between_members_as_percent_of_their_mean_size": 5.5}, "RPBE against rev-vdW-DF2": {"on_each_member's_sign": {"agree": 2, "disagree": 0}, "on_each_pair's_order": {"agree": 1, "disagree": 0}, "mean_difference": 1.23, "mean_absolute_difference_as_percent_of_the_mean_size": 19.2, "mean_absolute_difference_in_changes_between_members_as_percent_of_their_mean_size": 34.5}}}]}